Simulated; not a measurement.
{"formula": "Pd8Bi3Te", "space_group": "Cm", "property": "Bader charges", "method": {"name": "r²SCAN, with Bader's analysis of the density", "program": "our DFT code", "known_error": "In our tests on over 100 crystals, our DFT code's and VASP's mean charges of an element differed by 0.01 e in the median, and by about 0.3 e at most, in perchlorates, where our DFT code's match a calculation with all the electrons."}, "notes": ["Sites are numbered by element in the order of the structure's list, and are given only where an element's atoms differ by 0.05 e or more.", "A Bader charge is not an oxidation state: in a salt it's usually smaller, and in an alloy it also counts how the atoms share the space.", "Our own script averages the atoms' charges, and gives any maximum of the density on a bond between two like atoms of a non-metal or metalloid to those atoms.", "Electrons between the atoms, as in an electride, count as an atom's unless the density has a maximum there.", "The values leave out spin–orbit coupling."], "structure": {"cell": {"a": 8.802, "b": 7.251, "c": 8.52, "beta": 117.08}, "sites": [["Pd", "2a", 0, 0, 0], ["Pd", "2a", 0.0878, 0, 0.7099], ["Pd", "2a", 0.1845, 0, 0.3975], ["Pd", "2a", 0.7204, 0, 0.4292], ["Pd", "4b", 0.184, 0.3043, 0.93], ["Pd", "4b", 0.4759, 0.2123, 0.4687], ["Bi", "2a", 0.3512, 0, 0.1648], ["Bi", "4b", 0.3355, 0.2448, 0.7069], ["Te", "2a", 0.857, 0, 0.217]], "relaxed_in": "r²SCAN", "starting_structure": "a calculated one from the Alexandria database"}, "values": {"mean_charges_e": {"Pd": -0.24, "Bi": 0.55, "Te": 0.24}, "charges_of_unlike_sites_e": {"Pd1": -0.23, "Pd2": -0.24, "Pd3": -0.21, "Pd4": -0.24, "Pd5": -0.26, "Pd6": -0.23}, "mean_basin_volumes_Å3": {"Pd": 18.8, "Bi": 23.0, "Te": 22.6}}, "ground_state": {"method": "r²SCAN", "program": "our DFT code", "energy_above_hull_meV_per_atom": 104, "magnetic_order": "none"}, "run_times": {"this_property": ["Our DFT code, r²SCAN single point with Bader charges (12 atoms, 384 k-points): 64 s on 16 vCPUs (Intel Xeon)."]}}